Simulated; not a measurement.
{"formula": "Ti2ZnN", "space_group": "P6_3/mmc", "property": "electron–phonon coupling and superconductivity", "method": {"name": "Harmonic phonons and their coupling to the electrons by linear response in r²SCAN, without spin–orbit coupling, and then the isotropic Eliashberg equations, with an assumed μ* of 0.13, the conventional value (arXiv:cond-mat/9604124), which we take at the phonons' root mean square energy", "program": "dft", "known_error": "In our tests on 39 superconductors it gave 0.3 to 5.5 times the measured transition temperature, and typically 1.3 times, on 20 its λ was typically 1.5 times the value inferred from experiment, and a few metals that hardly superconduct, or don't, got transitions of up to 12 K."}, "notes": ["The mesh of phonons stands for a supercell 12 Å wide. The electrons' smearing of 0.4 eV, with which the phonons were calculated, can hide a weak charge-density wave.", "Our own script gets the gap at 0 K, which is Δ and not 2Δ, from the isotropic transition by Mitrović's fit, the coherence length from that gap, and the penetration depth from λ and the plasma energy, as means over directions for a crystal without defects."], "caution": "Some of these results are doubtful; see the notes after them.", "structure": {"cell": {"a": 3.005, "c": 13.302}, "sites": [["Ti", "4f", "1/3", "2/3", 0.5846], ["Zn", "2c", "1/3", "2/3", 0.25], ["N", "2a", 0, 0, 0]], "relaxed_in": "r²SCAN", "starting_structure": "a calculated one from the Open Quantum Materials Database"}, "values": {"electron_phonon_coupling_lambda": 0.46, "lambda_by_the_element_that_moves": {"Ti": 0.19, "Zn": 0.23, "N": 0.04}, "three_lowest_branches_share_of_lambda_percent": 44, "most_strongly_coupled_share_of_the_zone_that_gives_half_of_lambda_percent": 36, "superconducting_temperature_K": 0.75, "superconducting_temperature_at_other_mu_star_K": {"0.10": 1.4, "0.16": 0.34}, "superconducting_temperature_anisotropic_K": 2.4, "superconducting_temperature_by_mcmillans_formula_K": 0.97, "superconducting_temperature_by_allen_and_dynes_formula_K": 0.99, "superconducting_gap_meV": 0.12, "gap_spread_percent": 220, "london_penetration_depth_nm": 65, "coherence_length_nm": 470, "sommerfeld_coefficient_with_phonon_enhancement_mJ_per_K2_per_mol_of_formula_units": 6.3, "states_of_both_spins_at_fermi_level_per_eV_per_atom": 0.46, "plasma_energy_eV": 3.7, "root_mean_square_fermi_speed_1e6_m_per_s": 0.38, "coupling_weighted_logarithmic_mean_phonon_energy_meV": 18, "coupling_weighted_root_mean_square_phonon_energy_meV": 30, "lambda_times_mean_square_phonon_energy_meV2": 420, "phonon_energy_below_which_half_of_lambda_lies_meV": 16, "highest_phonon_energy_meV": 77}, "ground_state": {"method": "r²SCAN", "program": "dft", "energy_above_hull_meV_per_atom": 39, "magnetic_order": "none"}, "notes_on_the_results": {"notes": ["The anisotropic transition temperature is from equations that let the gap vary over the Fermi surface, and follow the density of states away from the Fermi level. At a quarter of that temperature, the middle 90% of the states at the Fermi level have gaps of 0.05 to 0.50 meV, a spread of 218% of their mean.", "With an eighth of the points on the mesh for the Fermi surface, λ comes out 5% lower, and the transition 0.2 K lower. The full mesh's density of states is within 3% of the converged one. The phonons' own mesh wasn't refined. The phonons were calculated directly at only some of the wavevectors that would double the primitive cell, so an instability there could be missed. They are only interpolated at q = (0, 0, 0.5) and q = (0.5, 0, 0.5) in the reciprocal axes of the cell that is given.", "The anisotropic transition temperature is over three times the isotropic one. It and the gaps' spread may rest on the coupling between a few states, which the mesh may not resolve.", "The remaining notes are on the crystal's structure and ground state.", "The crystal lies 39 meV per atom above another structure of this formula, one from the Materials Project in space group Cmcm."]}, "run_times": {"this_property": ["r²SCAN single point, 2 runs (8 atoms): 4 s (128 k-points) and 13 s (1,024 k-points) on 4 vCPUs (AMD EPYC).", "r²SCAN relaxation (8 atoms, 432 k-points, 4 steps): 21 s on 4 vCPUs (AMD EPYC).", "r²SCAN DFPT electron–phonon coupling with its ground state, Boltzmann resistivity and Eliashberg equations (8 atoms, 432 k-points, 16-point q-mesh, 8,192-point fine k- and q-mesh): 16 min on 60 vCPUs (AMD EPYC).", "Together these used 16 vCPU-hours."]}}